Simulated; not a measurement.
{"material": "amorphous Ge₂₂As₁₉Si₁₅Se₄₄", "family": "chalcogenide glasses", "design": {"Ge": 22, "As": 19, "Sb": 0, "Si": 15, "Ga": 0, "chalcogens": {"Se": 100}}, "nominal_atomic_percent": {"Ge": 22, "As": 19, "Si": 15, "Se": 44.0}, "method": "A learned potential (a NEP fitted to r²SCAN-D3) cooled 16 melts of about 400 atoms from 1400 K at 0.5 K/ps in LAMMPS. The melts were cooled under 0.1 GPa, which was then released. The densities and neighbours are the potential's, at 300 K, over the 16 that stayed amorphous. The mean coordination counts an atom's neighbours, which lie within 1.18 times the sum of the covalent radii. The neighbours are counted in the same way. The rest are means over small cells, which the potential quenched faster. r²SCAN-D3 in the DFT code relaxed the atoms without spin, in a cell whose volume the potential had set, and HSE06 was run on the result. A gap lies between a cell's highest filled and lowest empty levels at Γ. The gap without tail states leaves about four orbitals per hundred atoms out of each band. The formation energy is from the elements' crystals, with no correction. The quench is many orders of magnitude faster than any real melt's, and the glass has no hydrogen or pores, so a deposited film may be denser or lighter. This composition may crystallise or unmix when it is really melted. In tests r²SCAN-D3 lowered the potential's resting cells by 20 to 75 meV/atom, so the potential's structures are approximate.", "check_against_measurements": {"summary": "This method's density was compared with 44 bulk chalcogenide glasses. It was 5% low on average and 12% low at worst, and a change between any two was off by 4.4% (root mean square). Between like glasses of one series it did no better than keeping the volume of an atom constant. The error follows the composition, for a reason that is unchecked. Ge–As–Se glasses with at most 25% Ge and at least 60% Se were 6 to 10% too light and GeS₂ 12%, while selenides with 33 to 40% Ge were within 2%, glasses with Ga within about 3%, and tellurides 0 to 5% too light. The number density is the same quantity over the known mean mass, so it has the same errors. No deposited film was compared, and nor was any gap, formation energy or coordination number.", "properties": {"density": {"bar": "met", "least_change_taken_as_resolved": "13%"}, "number density": {"bar": "met", "least_change_taken_as_resolved": "13%"}}}, "density_g_per_cm3": {"mean": 4.084, "standard_error": 0.012}, "atoms_per_nm3": {"mean": 35.551, "standard_error": 0.105}, "mean_coordination": {"mean": 2.926, "standard_error": 0.005}, "formation_energy_ev_per_atom": {"mean": -0.15, "standard_error": 0.007}, "r2scan_gap_ev": {"mean": 0.752, "standard_error": 0.126}, "r2scan_gap_without_tail_states_ev": {"mean": 1.555, "standard_error": 0.045}, "hse06_gap_ev": {"mean": 1.083, "standard_error": 0.147}, "hse06_gap_without_tail_states_ev": {"mean": 1.969, "standard_error": 0.051}, "each_glass_density_g_per_cm3": [4.048, 4.045, 4.098, 4.075, 4.025, 4.039, 4.055, 4.206, 4.147, 4.155, 4.074, 4.076, 4.09, 4.05, 4.067, 4.088], "neighbours": {"As": {"As": {"number": 1.258, "distance_angstrom": 2.498}, "Ge": {"number": 1.064, "distance_angstrom": 2.511}, "Si": {"number": 0.544, "distance_angstrom": 2.398}, "Se": {"number": 0.231, "distance_angstrom": 2.45}}, "Ge": {"As": {"number": 0.919, "distance_angstrom": 2.511}, "Ge": {"number": 0.74, "distance_angstrom": 2.542}, "Si": {"number": 0.077, "distance_angstrom": 2.439}, "Se": {"number": 1.911, "distance_angstrom": 2.479}}, "Si": {"As": {"number": 0.689, "distance_angstrom": 2.398}, "Ge": {"number": 0.113, "distance_angstrom": 2.439}, "Si": {"number": 0.062, "distance_angstrom": 2.354}, "Se": {"number": 3.138, "distance_angstrom": 2.299}}, "Se": {"As": {"number": 0.1, "distance_angstrom": 2.45}, "Ge": {"number": 0.955, "distance_angstrom": 2.479}, "Si": {"number": 1.07, "distance_angstrom": 2.299}}}, "small_cells": {"asked": 6, "relaxed": 6, "with_hse06": 6, "whose_relaxation_ended_early": 0, "with_crystalline_order": 0}, "run_times": ["a learned potential's quench at 0.5 K/ps in LAMMPS, 4 melts to a run, 4 runs (400 atoms): 6,859 to 6,954 s each on 4 vCPUs (AMD EPYC).", "a learned potential's quench of 6 small cells in LAMMPS (82 atoms): 356 s on 4 vCPUs (AMD EPYC).", "r²SCAN-D3 relaxation, 6 runs (77 to 82 atoms): 89 to 296 s each on 16 vCPUs (AMD EPYC, Intel Xeon).", "r²SCAN-D3 single point, 6 runs (77 to 82 atoms): 9 to 18 s each on 16 vCPUs (AMD EPYC, Intel Xeon).", "HSE06 single point, 6 runs (77 to 82 atoms): 23 to 42 s each on 16 vCPUs (AMD EPYC, Intel Xeon)."]}